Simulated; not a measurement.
{"formula": "LaMgNi2", "space_group": "Pnma", "property": "Bader charges", "method": {"name": "r²SCAN, with Bader's analysis of the density", "program": "our DFT code", "known_error": "In our tests on over 100 crystals, our DFT code's and VASP's mean charges of an element differed by 0.01 e in the median, and by about 0.3 e at most, in perchlorates, where our DFT code's match a calculation with all the electrons."}, "notes": ["Sites are numbered by element in the order of the structure's list, and are given only where an element's atoms differ by 0.05 e or more.", "A Bader charge is not an oxidation state: in a salt it's usually smaller, and in an alloy it also counts how the atoms share the space.", "Our own script averages the atoms' charges, and gives any maximum of the density on a bond between two like atoms of a non-metal or metalloid to those atoms.", "Electrons between the atoms, as in an electride, count as an atom's unless the density has a maximum there."], "structure": {"cell": {"a": 7.723, "b": 4.04, "c": 9.988}, "sites": [["La", "4c", 0.1463, 0.25, 0.1355], ["Mg", "4c", 0.4879, 0.25, 0.8935], ["Ni", "4c", 0.1571, 0.25, 0.8346], ["Ni", "4c", 0.2447, 0.25, 0.4215]], "relaxed_in": "r²SCAN", "starting_structure": "a calculated one from the Alexandria database"}, "values": {"mean_charges_e": {"La": 1.36, "Mg": 1.39, "Ni": -1.38}, "charges_of_unlike_sites_e": {"Ni1": -1.27, "Ni2": -1.48}, "mean_basin_volumes_Å3": {"La": 23.1, "Mg": 7.6, "Ni": 23.6}}, "ground_state": {"method": "r²SCAN", "program": "our DFT code", "energy_above_hull_meV_per_atom": 35, "magnetic_order": "none"}, "run_times": {"this_property": ["Our DFT code, r²SCAN single point with Bader charges (16 atoms, 300 k-points): 35 s on 16 vCPUs (AMD EPYC)."]}}